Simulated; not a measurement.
{"formula": "CsPbScI6", "space_group": "P312", "property": "Bader charges", "method": {"name": "r²SCAN+rVV10, with Bader's analysis of the density", "program": "our DFT code", "known_error": "In our tests on over 100 crystals, our DFT code's and VASP's mean charges of an element differed by 0.01 e in the median, and by about 0.3 e at most, in perchlorates, where our DFT code's match a calculation with all the electrons."}, "notes": ["A Bader charge is not an oxidation state: in a salt it's usually smaller, and in an alloy it also counts how the atoms share the space.", "Our own script averages the atoms' charges, and gives any maximum of the density on a bond between two like atoms of a non-metal or metalloid to those atoms.", "The values leave out spin–orbit coupling.", "The remaining notes are on the crystal's structure and ground state.", "The gap of a halide in r²SCAN+rVV10 is typically 25 to 35% too narrow, by our tests.", "With spin–orbit coupling a gap in r²SCAN+rVV10 is usually too narrow, so it needn't be nearer the real one than the gap without."], "values": {"mean_charges_e": {"Cs": 0.84, "Pb": 1.02, "Sc": 1.82, "I": -0.61}, "mean_basin_volumes_Å3": {"Cs": 41.1, "Pb": 26.9, "Sc": 11.5, "I": 54.3}}, "structure": {"cell": {"a": 7.948, "c": 8.059}, "sites": [["Cs", "1a", 0, 0, 0], ["Pb", "1d", "1/3", "2/3", 0.5], ["Sc", "1f", "2/3", "1/3", 0.5], ["I", "6l", 0.3859, 0.0295, 0.714]], "relaxed_in": "r²SCAN+rVV10", "starting_structure": "a calculated one from the Alexandria database"}, "ground_state": {"method": "r²SCAN+rVV10", "program": "our DFT code", "energy_above_hull_meV_per_atom": 62, "magnetic_order": "none"}, "notes_on_the_results": {"notes": ["The basins leave out 8% of the cell, where the density is under 0.001 electrons per bohr³."]}, "run_times": {"this_property": ["Our DFT code, r²SCAN+rVV10 single point with Bader charges (9 atoms, 5×5×5 k-mesh): 34 s on 4 vCPUs (AMD EPYC)."]}}